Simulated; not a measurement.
{"formula": "Cs3Au2", "space_group": "Pnma", "property": "plasma frequency and Fermi velocity", "method": {"name": "r²SCAN", "program": "The DFT code and BoltzTraP2 26.3.1", "known_error": "In our tests on 28 metals, its plasma frequencies missed the measured ones by 13% in the median and were mostly too high, most of all in the magnets Fe and FeSn, at 1.7 and 2.6 times the measured."}, "notes": ["BoltzTraP2 interpolated the bands from 288 irreducible k-points. The sums over the Fermi surface are at 300 K, without spin–orbit coupling. The plasma frequency is Drude's, unscreened. All electrons are taken to have one mean free path λ, which isn't calculated. Correlations that make electrons heavier are left out."], "structure": {"cell": {"a": 14.074, "b": 5.015, "c": 13.757}, "sites": [["Cs", "4c", 0.0431, 0.25, 0.1262], ["Cs", "4c", 0.2312, 0.25, 0.8001], ["Cs", "4c", 0.3828, 0.25, 0.0492], ["Au", "4c", 0.3086, 0.25, 0.5006], ["Au", "4c", 0.4945, 0.25, 0.8117]], "relaxed_in": "r²SCAN", "starting_structure": "a calculated one from the Alexandria database"}, "values": {"plasma_frequency_eV": 1.87, "rms_fermi_velocity_1e5_m_per_s": 2.73, "resistivity_times_mean_free_path_1e-16_ohm_m2": 40.8, "lowest_plasma_frequency_eV": 1.34, "highest_plasma_frequency_eV": 2.59, "resistivity_times_mean_free_path_along_best_axis_1e-16_ohm_m2": 21.2, "resistivity_times_mean_free_path_along_worst_axis_1e-16_ohm_m2": 83.4}, "ground_state": {"method": "r²SCAN", "program": "dft", "energy_above_hull_meV_per_atom": 28, "magnetic_order": "none"}, "notes_on_the_results": {"notes": ["The plasma frequency is 2.59 eV along b, 1.40 along a and 1.34 along c, with a root mean square of 1.87. On their own k-mesh, these sums have 0.87 states per eV and atom at the Fermi level.", "The resistivity times λ is 21.2 × 10⁻¹⁶ Ω m² along b, 69.5 along a and 83.4 along c, with a harmonic mean of 40.8."]}, "run_times": {"this_property": ["r²SCAN single point with band energies, 7 runs (20 atoms, 48 k-points): from 18 s (bands at 24 k-points) to 4.1 min (bands at 320 k-points) on 16 vCPUs, summing to 16 min.", "BoltzTraP2, band interpolation and Boltzmann transport, 4 runs (20 atoms, 8 bands): from 2 s (24 irreducible k-points) to 3 s (288 irreducible k-points) on 4 vCPUs (AMD EPYC), summing to 9 s.", "Together these used 4.2 vCPU-hours."]}}